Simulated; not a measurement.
{"formula": "Ba3BiAs", "space_group": "Cmmm", "property": "orbital make-up of the electronic states", "method": {"name": "r²SCAN+rVV10, with Löwdin's projections of the states", "program": "our DFT code", "known_error": "In our tests on 61 crystals, our DFT code and VASP agreed within 0.05 eV on a centre and 1 point on a share nine times in ten, but another choice of orbitals often changes a share by 10 to 60% of itself, and typically moves a centre by 0.1 eV, or by 0.3 for an early metal's d and 0.7 for a metal's p."}, "notes": ["Our DFT code projects the states on free atoms' orbitals, made orthogonal by Löwdin's method, and our own script averages over energy, so counts and shares are approximate.", "A shell's centre is the mean energy of the middle 80% of its filled states, over all its element's atoms, and its marks are the means around their 10% and 90% points. Its count includes its share of the bonds, so a formally empty shell has one too.", "Energies are from the Fermi level, and states are counted down to −17 eV. A shell may have gaps between its marks, so its centre is a mean and needn't be a level. Weight in a distant band can pull a mark far out, and the centre too.", "Densities of states are of both spins, and are converged to about 5%, except beside narrow peaks and in dips. Those at the Fermi level are averaged over about 0.1 eV, so beside a steep edge they take in its tail.", "The rest of the states lies in shells that aren't named, such as most elements' outer s, or in no orbital, as between the atoms. Most metals' empty p shells aren't projected on, so their neighbours' counts and shares take in part of that weight.", "The empty d shell of Ba is projected on for the shares, and not for the counts.", "The d shell of Ba is wide enough to take in part of the neighbours' states, so its weight at the Fermi level can be too high.", "These states are calculated without spin–orbit coupling, which would split Ba 5p and Bi 6p."], "caution": "The crystal's structure or ground state is in some doubt; see the notes after the results.", "structure": {"cell": {"a": 11.194, "b": 16.397, "c": 4.761}, "sites": [["Ba", "4i", 0, 0.3454, 0], ["Ba", "8q", 0.189, 0.1177, 0.5], ["Bi", "2a", 0, 0, 0], ["Bi", "2c", 0.5, 0, 0.5], ["As", "4e", 0.25, 0.25, 0]], "relaxed_in": "r²SCAN+rVV10", "starting_structure": "a calculated one from the Alexandria database"}, "values": {"filled_shells": {"Ba 5p": {"electrons_per_atom": 6.0, "centre_eV": -14.07, "lower_mark_eV": -14.4, "upper_mark_eV": -13.8}, "Bi 6s": {"electrons_per_atom": 1.8, "centre_eV": -9.85, "lower_mark_eV": -10.2, "upper_mark_eV": -9.6}, "Bi 6p": {"electrons_per_atom": 4.9, "centre_eV": -1.34, "lower_mark_eV": -2.2, "upper_mark_eV": -0.6}, "As 4s": {"electrons_per_atom": 1.8, "centre_eV": -9.43, "lower_mark_eV": -10.7, "upper_mark_eV": -9.3}, "As 4p": {"electrons_per_atom": 5.0, "centre_eV": -1.54, "lower_mark_eV": -2.3, "upper_mark_eV": -0.9}}, "states_at_the_fermi_level_per_eV_per_atom": 0.014, "mean_states_per_eV_per_atom_in_ranges_from_the_fermi_level": {"−1.5 to 0 eV": 0.86, "−0.3 to 0 eV": 0.042, "0 to 0.3 eV": 0.035, "0 to 1.5 eV": 0.55}, "shares_at_the_fermi_level_percent": {"Ba 5d": 33, "Bi 6p": 32, "As 4p": 11, "Bi 6s": 4, "As 4s": 1, "the rest": 19}, "states_at_the_fermi_level_per_eV_per_atom_of_its_element": {"Ba 5d": 0.008, "Bi 6s": 0.003, "Bi 6p": 0.023, "As 4s": 0.0, "As 4p": 0.008}}, "ground_state": {"method": "r²SCAN+rVV10", "program": "our DFT code", "energy_above_hull_meV_per_atom": 98, "magnetic_order": "none"}, "notes_on_the_results": {"notes": ["Within 1.5 eV of the Fermi level the density of states, per eV and atom and averaged over about 0.1 eV, is highest (2.11) at the lower end of that range. Within 1.5 eV of the Fermi level it is lowest (0.013) at −0.05 eV.", "The remaining notes are on the crystal's structure and ground state.", "The crystal lies 98 meV per atom above another structure of this formula, one from our own calculations in space group Pnma.", "The ground state's bands, in r²SCAN+rVV10, touch or overlap only slightly, and that functional can close a real gap."]}, "run_times": {"this_property": ["Our DFT code, r²SCAN+rVV10 single point with density of states, 2 runs (10 atoms, 128 k-points, 686-point k-mesh for the density of states): 31 to 42 s each on 16 vCPUs (AMD EPYC).", "Of these, the runs added for the analysis of the shells (methods run: r²SCAN+rVV10) used 11 vCPU-minutes.", "Of these, the runs added for the analysis of the Fermi level (methods run: r²SCAN+rVV10) used 8.3 vCPU-minutes.", "A calculation may also rest on runs that weren't added for it."]}}